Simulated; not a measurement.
{"material": "RuAl(110) on Al₂O₃(11−20) (corundum structure)", "family": "metal films on oxides and halides", "design": {"metal": "RuAl(110)", "substrate": "Al2O3(11-20)"}, "interface": "RuAl(110) on Al₂O₃(11−20) (corundum structure)", "metal_structure": "caesium chloride", "model": "A clean film on a clean face, at 0 K. It is strained to a common cell with at least six of its atoms to a layer, and never to a smaller one or a multiple of that, even where the two lattices match, so it usually meets the face at many different sites. The work of adhesion is the work to part them, or twice the metal's surface energy if that is less. The contact angle follows from it by the Young–Dupré equation.", "method": "r²SCAN+rVV10 with PAW at 450 eV, in the DFT code. The learned potential PET-MAD searched for the face's reconstruction and the film's placing, and DFT relaxed the lowest that it found, with the ceramic's lower half held and the film's outer layers rigid. There is no dipole correction. Each material's crystal and surface energy, and an insulator's band edges, were calculated once beforehand, and aren't among this design's timed runs.", "check_against_measurements": {"summary": "The work of adhesion was compared with published wetting, mostly read at second hand (Harding 1970, Ogino 1973, Li 1992, Gladkikh 2015, and others). Nearly all is of liquid drops, whose works were divided by 0.78, the median ratio of the liquids' measured tensions to the calculated surface energies. On 46 pairs, changes were 0.73 J/m² off, against 0.84 for predicting none, but changes of substrate alone were no better than predicting none, and Fe, Co and Ni on silica came out about 1 J/m² too low. So the least change is supported only for a change of metal. A single contact angle, fitted to all pairs, does better, at 0.60. Pairs that reacted in the laboratory were left out, though some are allowed here, such as Ti on MgO. The angle was not scored, and the height and the barrier are unchecked. Three pairs that were found later, on Y₂O₃ and BaTiO₃, were missed by 0.4 to 0.6 J/m², and leave those figures nearly as they are. Only 16 of the listed crystals were compared, so the rest are unchecked, as are films of Sb, Bi and compounds.", "properties": {"work of adhesion": {"bar": "missed, with an error in a change of 0.73 J/m² where at most 0.45 was allowed, and 73% of signs right where 80% were needed", "least_change_taken_as_resolved": "0.8 J/m²"}}, "failed": {"a work of adhesion's change between two substrates": "an error in a change of 0.68 J/m², against a bar of 0.45 and 0.60 for predicting no change"}}, "warnings": ["The film is perfectly ordered, and none of its elements is let gather at a face. Its contact angle is only formal."], "work_of_adhesion_J_per_m2": 1.46, "work_to_part_J_per_m2": 1.46, "work_to_part_before_sides_relax_J_per_m2": 2.34, "work_to_part_by_PET_MAD_J_per_m2": 1.13, "given_back_as_sides_relax_J_per_m2": {"film": 0.15, "ceramic": 0.74}, "contact_angle_degrees": 117, "metal_surface_energy_J_per_m2": 2.7, "ceramic_surface_energy_mean_of_both_faces_J_per_m2": 2.51, "first_layer_above_highest_ceramic_atom_angstrom": 1.7, "first_layer_to_nearest_ceramic_atom": {"Al–O": {"least_angstrom": 1.89, "mean_angstrom": 2.34, "film_atoms": 11, "film_atoms_near_the_least": 6, "near_means_within_angstrom": 0.35}, "Al–Al": {"least_angstrom": 2.77, "mean_angstrom": 3.07, "film_atoms": 11, "film_atoms_near_the_least": 6, "near_means_within_angstrom": 0.35}, "Ru–O": {"least_angstrom": 2.06, "mean_angstrom": 2.39, "film_atoms": 11, "film_atoms_near_the_least": 9, "near_means_within_angstrom": 0.35}, "Ru–Al": {"least_angstrom": 2.54, "mean_angstrom": 2.77, "film_atoms": 11, "film_atoms_near_the_least": 7, "near_means_within_angstrom": 0.35}}, "in_the_top_angstrom_of_a_cell_of_the_bare_face": "3 O and 4 Al", "area_angstrom2": 142.3, "film_principal_strains": [0.042, -0.0093], "angle_as_laid_between_film_shortest_in_plane_bond_and_face_shortest_repeat_degrees": 0.0, "k_mesh": [5, 1, 1], "electron_barrier_with_HSE06_edges_eV": 3.39, "ceramic_HSE06_gap_on_its_mesh_eV": 8.16, "barrier_range_over_the_middle_atoms_eV": 0.94, "barrier_definition": "The bulk's HSE06 conduction edge, lined up on the electrostatic potential at the slab's middle atoms, less the slab's r²SCAN+rVV10 Fermi level. The range is the span of those atoms' line-ups. That span is between single sites of a thin, relaxed slab, and isn't the mean's error. In 173 test designs the innermost atoms alone moved the mean by at most about 0.25 eV.", "bulk_HSE06_and_r2SCAN_edges_seconds_on_16_CPUs": 27, "crystals": ["RuAl is indexed in Pm-3m, with a = 2.977 Å, as DFT relaxed it. It started from the Crystallography Open Database's entry 1527371, which PET-MAD relaxed first."], "structure_relaxed_by_PET_MAD": {"cell_angstrom": [[0.521, 5.094, 0.0], [-27.423, 5.094, 0.0], [0.0, 0.0, 27.971]], "elements": ["O", "O", "O", "O", "O", "O", "O", "O", "O", "O", "O", "O", "Al", "Al", "Al", "Al", "Al", "Al", "Al", "Al", "Al", "Al", "Al", "Al", "Al", "Al", "Al", "Al", "O", "O", "O", "O", "O", "O", "O", "O", "O", "O", "O", "O", "O", "O", "O", "O", "O", "O", "O", "O", "O", "O", "O", "O", "Al", "Al", "Al", "Al", "Al", "Al", "Al", "Al", "Al", "Al", "Al", "Al", "Al", "Al", "Al", "Al", "O", "O", "O", "O", "O", "O", "O", "O", "O", "O", "O", "O", "O", "O", "O", "O", "O", "O", "O", "O", "O", "O", "O", "O", "Al", "Al", "Al", "Al", "Al", "Al", "Al", "Al", "Al", "Al", "Al", "Al", "Al", "Al", "Al", "Al", "O", "O", "O", "O", "O", "O", "O", "O", "O", "O", "O", "O", "O", "O", "O", "O", "O", "O", "O", "O", "O", "O", "O", "O", "Al", "Al", "Al", "Al", "Al", "Al", "Al", "Al", "Al", "Al", "Al", "Al", "Al", "Al", "Al", "Al", "O", "O", "O", "O", "O", "O", "O", "O", "O", "O", "O", "O", "Al", "Al", "Al", "Al", "Al", "Al", "Al", "Al", "Al", "Al", "Al", "Ru", "Ru", "Ru", "Ru", "Ru", "Ru", "Ru", "Ru", "Ru", "Ru", "Ru", "Al", "Al", "Al", "Al", "Al", "Al", "Al", "Al", "Al", "Al", "Al", "Ru", "Ru", "Ru", "Ru", "Ru", "Ru", "Ru", "Ru", "Ru", "Ru", "Ru", "Al", "Al", "Al", "Al", "Al", "Al", "Al", "Al", "Al", "Al", "Al", "Ru", "Ru", "Ru", "Ru", "Ru", "Ru", "Ru", "Ru", "Ru", "Ru", "Ru", "Al", "Al", "Al", "Al", "Al", "Al", "Al", "Al", "Al", "Al", "Al", "Ru", "Ru", "Ru", "Ru", "Ru", "Ru", "Ru", "Ru", "Ru", "Ru", "Ru"], "positions_angstrom": [[-1.228, 5.091, 5.5], [-8.213, 5.091, 5.5], [-15.199, 5.091, 5.5], [-22.185, 5.091, 5.5], [-4.003, 1.808, 5.752], [-10.468, 6.902, 5.752], [-17.454, 6.902, 5.752], [-24.44, 6.902, 5.752], [-5.955, 3.285, 5.753], [-12.941, 3.285, 5.753], [-19.406, 8.379, 5.753], [-26.392, 8.379, 5.753], [-2.392, 1.327, 6.387], [-8.858, 6.421, 6.387], [-15.843, 6.421, 6.387], [-22.829, 6.421, 6.387], [-0.582, 3.762, 6.388], [-7.568, 3.762, 6.388], [-14.554, 3.762, 6.388], [-21.019, 8.856, 6.388], [-4.218, 3.486, 6.476], [-11.204, 3.486, 6.476], [-18.19, 3.486, 6.476], [-24.655, 8.58, 6.476], [-5.741, 1.606, 6.475], [-12.206, 6.7, 6.475], [-19.192, 6.7, 6.475], [-26.178, 6.7, 6.475], [-0.517, 1.777, 7.044], [-7.503, 1.777, 7.044], [-13.968, 6.871, 7.044], [-20.954, 6.871, 7.044], [-2.457, 3.316, 7.046], [-9.443, 3.316, 7.046], [-16.429, 3.316, 7.046], [-22.894, 8.41, 7.046], [-4.719, 5.094, 7.277], [-11.705, 5.094, 7.277], [-18.691, 5.094, 7.277], [-25.677, 5.094, 7.277], [-4.98, 2.546, 7.971], [-11.966, 2.546, 7.971], [-18.431, 7.64, 7.971], [-25.417, 7.64, 7.971], [-0.229, 4.333, 8.097], [-7.215, 4.333, 8.097], [-14.201, 4.333, 8.097], [-21.187, 4.333, 8.097], [-2.744, 0.761, 8.097], [-9.209, 5.855, 8.097], [-16.195, 5.855, 8.097], [-23.18, 5.855, 8.097], [-5.553, 4.073, 8.82], [-12.538, 4.073, 8.82], [-19.524, 4.073, 8.82], [-25.99, 9.167, 8.82], [-4.406, 1.021, 8.821], [-10.871, 6.115, 8.821], [-17.857, 6.115, 8.821], [-24.843, 6.115, 8.821], [-0.939, 1.064, 8.76], [-7.404, 6.158, 8.76], [-14.39, 6.158, 8.76], [-21.376, 6.158, 8.76], [-2.034, 4.03, 8.76], [-9.02, 4.03, 8.76], [-16.006, 4.03, 8.76], [-22.471, 9.124, 8.76], [-5.709, 5.874, 9.521], [-12.695, 5.874, 9.521], [-19.681, 5.874, 9.521], [-26.667, 5.874, 9.521], [-3.728, 4.314, 9.521], [-10.714, 4.314, 9.521], [-17.7, 4.314, 9.521], [-24.165, 9.408, 9.521], [-1.486, 2.547, 9.713], [-8.472, 2.547, 9.713], [-14.937, 7.641, 9.713], [-21.923, 7.641, 9.713], [-1.227, 5.1, 10.279], [-8.227, 5.088, 10.29], [-15.194, 5.088, 10.271], [-22.175, 5.096, 10.278], [-4.002, 1.758, 10.483], [-10.465, 6.846, 10.486], [-17.438, 6.862, 10.47], [-24.433, 6.845, 10.506], [-5.984, 3.318, 10.482], [-12.955, 3.335, 10.476], [-19.4, 8.434, 10.479], [-26.385, 8.444, 10.506], [-2.329, 1.502, 11.175], [-8.794, 6.579, 11.201], [-15.751, 6.595, 11.152], [-22.73, 6.596, 11.183], [-0.665, 3.603, 11.178], [-7.677, 3.583, 11.187], [-14.637, 3.585, 11.17], [-21.072, 8.695, 11.163], [-4.186, 3.587, 11.166], [-11.168, 3.6, 11.184], [-18.129, 3.605, 11.193], [-24.602, 8.703, 11.211], [-5.806, 1.488, 11.206], [-12.245, 6.573, 11.2], [-19.219, 6.596, 11.165], [-26.21, 6.59, 11.209], [-0.483, 1.792, 11.872], [-7.521, 1.768, 11.906], [-13.94, 6.858, 11.886], [-20.899, 6.885, 11.857], [-2.49, 3.322, 11.861], [-9.5, 3.314, 11.922], [-16.435, 3.305, 11.883], [-22.896, 8.419, 11.875], [-4.754, 5.067, 12.066], [-11.719, 5.077, 12.134], [-18.662, 5.111, 12.082], [-25.654, 5.102, 12.202], [-4.998, 2.55, 12.707], [-11.984, 2.559, 12.673], [-18.4, 7.642, 12.704], [-25.395, 7.658, 12.753], [-0.261, 4.37, 12.893], [-7.304, 4.284, 12.917], [-14.252, 4.267, 12.921], [-21.149, 4.362, 12.903], [-2.742, 0.774, 12.919], [-9.227, 5.873, 12.95], [-16.136, 5.87, 12.848], [-23.106, 5.86, 12.901], [-5.536, 4.116, 13.549], [-12.503, 4.046, 13.625], [-19.453, 4.0, 13.731], [-25.996, 9.156, 13.68], [-4.45, 1.136, 13.785], [-10.954, 6.275, 13.774], [-17.84, 6.091, 13.557], [-24.801, 6.166, 13.705], [-0.929, 1.134, 13.489], [-7.439, 6.196, 13.562], [-14.411, 6.165, 13.501], [-21.259, 6.203, 13.496], [-2.111, 4.025, 13.488], [-9.086, 4.014, 13.565], [-15.992, 3.951, 13.54], [-22.42, 9.095, 13.479], [-5.788, 5.859, 14.15], [-12.808, 5.784, 14.247], [-19.613, 5.857, 14.271], [-26.756, 5.928, 14.339], [-3.753, 4.356, 14.249], [-10.728, 4.456, 14.407], [-17.605, 4.343, 14.172], [-23.974, 9.404, 14.367], [-1.526, 2.579, 14.298], [-8.596, 2.509, 14.516], [-15.017, 7.584, 14.495], [-21.787, 7.666, 14.293], [-28.798, 10.656, 16.394], [-26.019, 12.118, 16.11], [-33.529, 13.102, 16.274], [-30.838, 14.402, 16.144], [-36.198, 11.698, 16.162], [-41.092, 13.978, 16.294], [-38.396, 15.405, 16.289], [-43.222, 17.582, 16.114], [-48.688, 14.965, 16.399], [-46.114, 16.367, 16.142], [-50.967, 18.599, 16.104], [-28.482, 13.199, 16.285], [-26.408, 9.558, 16.188], [-33.208, 15.595, 16.157], [-31.151, 11.881, 16.32], [-36.01, 14.239, 16.198], [-40.809, 16.501, 16.133], [-38.623, 12.83, 16.096], [-43.76, 15.111, 16.105], [-48.512, 17.523, 16.29], [-46.305, 13.764, 16.318], [-51.114, 16.068, 16.195], [-29.834, 12.58, 18.349], [-27.133, 14.012, 18.318], [-34.675, 14.929, 18.267], [-32.549, 11.209, 18.314], [-37.374, 13.53, 18.275], [-42.214, 15.823, 18.23], [-40.018, 12.158, 18.238], [-44.863, 14.458, 18.311], [-49.802, 16.725, 18.317], [-47.073, 18.165, 18.336], [-52.441, 15.369, 18.264], [-27.41, 11.474, 18.303], [-52.18, 17.92, 18.266], [-32.237, 13.768, 18.304], [-29.605, 15.109, 18.321], [-34.924, 12.383, 18.255], [-39.779, 14.707, 18.287], [-37.068, 16.078, 18.27], [-42.478, 13.266, 18.231], [-47.315, 15.638, 18.302], [-44.638, 16.998, 18.246], [-50.046, 14.172, 18.306], [-28.762, 10.745, 20.366], [-26.079, 12.135, 20.366], [-33.606, 13.061, 20.366], [-30.923, 14.45, 20.366], [-36.288, 11.672, 20.366], [-41.132, 13.987, 20.366], [-38.449, 15.376, 20.366], [-43.293, 17.692, 20.366], [-48.658, 14.913, 20.366], [-45.976, 16.302, 20.366], [-50.82, 18.618, 20.366], [-28.501, 13.292, 20.366], [-26.34, 9.588, 20.366], [-33.345, 15.608, 20.366], [-31.183, 11.903, 20.366], [-36.027, 14.218, 20.366], [-40.871, 16.534, 20.366], [-38.71, 12.829, 20.366], [-43.554, 15.145, 20.366], [-48.398, 17.46, 20.366], [-46.236, 13.756, 20.366], [-51.08, 16.071, 20.366], [-29.842, 12.598, 22.471], [-27.16, 13.987, 22.471], [-34.686, 14.913, 22.471], [-32.525, 11.208, 22.471], [-37.369, 13.524, 22.471], [-42.212, 15.839, 22.471], [-40.051, 12.135, 22.471], [-44.895, 14.45, 22.471], [-49.739, 16.766, 22.471], [-47.056, 18.155, 22.471], [-52.421, 15.376, 22.471], [-27.42, 11.44, 22.471], [-52.161, 17.923, 22.471], [-32.264, 13.756, 22.471], [-29.582, 15.145, 22.471], [-34.947, 12.366, 22.471], [-39.79, 14.682, 22.471], [-37.108, 16.071, 22.471], [-42.473, 13.292, 22.471], [-47.317, 15.608, 22.471], [-44.634, 16.997, 22.471], [-49.999, 14.219, 22.471]]}, "structure_relaxed_by_DFT": {"cell_angstrom": [[0.521, 5.094, 0.0], [-27.423, 5.094, 0.0], [0.0, 0.0, 27.971]], "elements": ["O", "O", "O", "O", "O", "O", "O", "O", "O", "O", "O", "O", "Al", "Al", "Al", "Al", "Al", "Al", "Al", "Al", "Al", "Al", "Al", "Al", "Al", "Al", "Al", "Al", "O", "O", "O", "O", "O", "O", "O", "O", "O", "O", "O", "O", "O", "O", "O", "O", "O", "O", "O", "O", "O", "O", "O", "O", "Al", "Al", "Al", "Al", "Al", "Al", "Al", "Al", "Al", "Al", "Al", "Al", "Al", "Al", "Al", "Al", "O", "O", "O", "O", "O", "O", "O", "O", "O", "O", "O", "O", "O", "O", "O", "O", "O", "O", "O", "O", "O", "O", "O", "O", "Al", "Al", "Al", "Al", "Al", "Al", "Al", "Al", "Al", "Al", "Al", "Al", "Al", "Al", "Al", "Al", "O", "O", "O", "O", "O", "O", "O", "O", "O", "O", "O", "O", "O", "O", "O", "O", "O", "O", "O", "O", "O", "O", "O", "O", "Al", "Al", "Al", "Al", "Al", "Al", "Al", "Al", "Al", "Al", "Al", "Al", "Al", "Al", "Al", "Al", "O", "O", "O", "O", "O", "O", "O", "O", "O", "O", "O", "O", "Al", "Al", "Al", "Al", "Al", "Al", "Al", "Al", "Al", "Al", "Al", "Ru", "Ru", "Ru", "Ru", "Ru", "Ru", "Ru", "Ru", "Ru", "Ru", "Ru", "Al", "Al", "Al", "Al", "Al", "Al", "Al", "Al", "Al", "Al", "Al", "Ru", "Ru", "Ru", "Ru", "Ru", "Ru", "Ru", "Ru", "Ru", "Ru", "Ru", "Al", "Al", "Al", "Al", "Al", "Al", "Al", "Al", "Al", "Al", "Al", "Ru", "Ru", "Ru", "Ru", "Ru", "Ru", "Ru", "Ru", "Ru", "Ru", "Ru", "Al", "Al", "Al", "Al", "Al", "Al", "Al", "Al", "Al", "Al", "Al", "Ru", "Ru", "Ru", "Ru", "Ru", "Ru", "Ru", "Ru", "Ru", "Ru", "Ru"], "positions_angstrom": [[-1.228, 5.091, 5.5], [-8.213, 5.091, 5.5], [-15.199, 5.091, 5.5], [-22.185, 5.091, 5.5], [-4.003, 1.808, 5.752], [-10.468, 6.902, 5.752], [-17.454, 6.902, 5.752], [-24.44, 6.902, 5.752], [-5.955, 3.285, 5.753], [-12.941, 3.285, 5.753], [-19.406, 8.379, 5.753], [-26.392, 8.379, 5.753], [-2.392, 1.327, 6.387], [-8.858, 6.421, 6.387], [-15.843, 6.421, 6.387], [-22.829, 6.421, 6.387], [-0.582, 3.762, 6.388], [-7.568, 3.762, 6.388], [-14.554, 3.762, 6.388], [-21.019, 8.856, 6.388], [-4.218, 3.486, 6.476], [-11.204, 3.486, 6.476], [-18.19, 3.486, 6.476], [-24.655, 8.58, 6.476], [-5.741, 1.606, 6.475], [-12.206, 6.7, 6.475], [-19.192, 6.7, 6.475], [-26.178, 6.7, 6.475], [-0.517, 1.777, 7.044], [-7.503, 1.777, 7.044], [-13.968, 6.871, 7.044], [-20.954, 6.871, 7.044], [-2.457, 3.316, 7.046], [-9.443, 3.316, 7.046], [-16.429, 3.316, 7.046], [-22.894, 8.41, 7.046], [-4.719, 5.094, 7.277], [-11.705, 5.094, 7.277], [-18.691, 5.094, 7.277], [-25.677, 5.094, 7.277], [-4.98, 2.546, 7.971], [-11.966, 2.546, 7.971], [-18.431, 7.64, 7.971], [-25.417, 7.64, 7.971], [-0.229, 4.333, 8.097], [-7.215, 4.333, 8.097], [-14.201, 4.333, 8.097], [-21.187, 4.333, 8.097], [-2.744, 0.761, 8.097], [-9.209, 5.855, 8.097], [-16.195, 5.855, 8.097], [-23.18, 5.855, 8.097], [-5.553, 4.073, 8.82], [-12.538, 4.073, 8.82], [-19.524, 4.073, 8.82], [-25.99, 9.167, 8.82], [-4.406, 1.021, 8.821], [-10.871, 6.115, 8.821], [-17.857, 6.115, 8.821], [-24.843, 6.115, 8.821], [-0.939, 1.064, 8.76], [-7.404, 6.158, 8.76], [-14.39, 6.158, 8.76], [-21.376, 6.158, 8.76], [-2.034, 4.03, 8.76], [-9.02, 4.03, 8.76], [-16.006, 4.03, 8.76], [-22.471, 9.124, 8.76], [-5.709, 5.874, 9.521], [-12.695, 5.874, 9.521], [-19.681, 5.874, 9.521], [-26.667, 5.874, 9.521], [-3.728, 4.314, 9.521], [-10.714, 4.314, 9.521], [-17.7, 4.314, 9.521], [-24.165, 9.408, 9.521], [-1.486, 2.547, 9.713], [-8.472, 2.547, 9.713], [-14.937, 7.641, 9.713], [-21.923, 7.641, 9.713], [-1.223, 5.102, 10.271], [-8.228, 5.082, 10.281], [-15.194, 5.087, 10.259], [-22.173, 5.1, 10.269], [-3.992, 1.756, 10.474], [-10.464, 6.841, 10.475], [-17.438, 6.876, 10.451], [-24.428, 6.85, 10.492], [-5.991, 3.293, 10.461], [-12.96, 3.329, 10.464], [-19.409, 8.435, 10.468], [-26.384, 8.445, 10.492], [-2.324, 1.496, 11.194], [-8.796, 6.568, 11.206], [-15.757, 6.594, 11.145], [-22.725, 6.602, 11.182], [-0.664, 3.606, 11.182], [-7.675, 3.571, 11.183], [-14.641, 3.58, 11.168], [-21.072, 8.708, 11.181], [-4.177, 3.565, 11.148], [-11.173, 3.588, 11.183], [-18.138, 3.611, 11.203], [-24.6, 8.706, 11.212], [-5.801, 1.478, 11.219], [-12.246, 6.567, 11.205], [-19.228, 6.614, 11.15], [-26.207, 6.597, 11.204], [-0.471, 1.798, 11.866], [-7.528, 1.76, 11.904], [-13.947, 6.851, 11.875], [-20.901, 6.892, 11.854], [-2.484, 3.326, 11.856], [-9.504, 3.298, 11.907], [-16.439, 3.299, 11.87], [-22.897, 8.427, 11.869], [-4.782, 5.033, 11.991], [-11.726, 5.064, 12.119], [-18.658, 5.134, 12.027], [-25.648, 5.11, 12.184], [-4.996, 2.54, 12.698], [-11.992, 2.543, 12.653], [-18.401, 7.653, 12.689], [-25.388, 7.67, 12.723], [-0.242, 4.388, 12.866], [-7.302, 4.273, 12.902], [-14.259, 4.25, 12.908], [-21.147, 4.366, 12.907], [-2.727, 0.788, 12.922], [-9.241, 5.847, 12.939], [-16.148, 5.853, 12.812], [-23.111, 5.86, 12.872], [-5.497, 4.166, 13.443], [-12.51, 4.038, 13.612], [-19.473, 3.94, 13.839], [-25.995, 9.164, 13.666], [-4.432, 1.231, 13.935], [-10.972, 6.258, 13.773], [-17.874, 6.045, 13.457], [-24.799, 6.178, 13.679], [-0.918, 1.138, 13.489], [-7.448, 6.182, 13.556], [-14.426, 6.146, 13.483], [-21.26, 6.208, 13.496], [-2.109, 4.047, 13.48], [-9.094, 3.996, 13.544], [-16.0, 3.932, 13.525], [-22.417, 9.111, 13.478], [-5.796, 5.849, 14.136], [-12.818, 5.788, 14.22], [-19.604, 5.859, 14.255], [-26.722, 5.934, 14.339], [-3.76, 4.387, 14.212], [-10.746, 4.353, 14.397], [-17.6, 4.353, 14.157], [-23.971, 9.424, 14.372], [-1.475, 2.604, 14.276], [-8.612, 2.508, 14.516], [-15.069, 7.544, 14.477], [-21.817, 7.671, 14.281], [-28.777, 10.756, 16.379], [-25.947, 12.169, 16.088], [-33.503, 13.166, 16.312], [-30.765, 14.431, 16.093], [-36.152, 11.716, 16.144], [-40.988, 14.076, 16.314], [-38.337, 15.571, 16.36], [-43.08, 17.612, 16.111], [-48.596, 14.972, 16.385], [-46.088, 16.443, 16.09], [-50.969, 18.564, 16.055], [-28.413, 13.307, 16.273], [-26.368, 9.618, 16.189], [-33.122, 15.643, 16.209], [-31.136, 11.942, 16.411], [-35.946, 14.286, 16.202], [-40.686, 16.603, 16.137], [-38.524, 12.98, 16.005], [-43.758, 15.164, 16.136], [-48.478, 17.542, 16.303], [-46.198, 13.793, 16.384], [-51.051, 16.035, 16.162], [-29.731, 12.656, 18.362], [-27.082, 14.109, 18.334], [-34.613, 14.984, 18.267], [-32.528, 11.282, 18.368], [-37.328, 13.616, 18.289], [-42.156, 15.892, 18.218], [-39.937, 12.25, 18.254], [-44.766, 14.537, 18.367], [-49.748, 16.709, 18.314], [-47.019, 18.216, 18.349], [-52.375, 15.422, 18.278], [-27.336, 11.561, 18.273], [-52.117, 17.974, 18.241], [-32.158, 13.845, 18.297], [-29.558, 15.178, 18.308], [-34.882, 12.441, 18.264], [-39.709, 14.799, 18.294], [-36.978, 16.159, 18.278], [-42.396, 13.327, 18.234], [-47.245, 15.695, 18.282], [-44.575, 17.072, 18.219], [-49.988, 14.161, 18.27], [-28.696, 10.808, 20.36], [-26.014, 12.197, 20.36], [-33.54, 13.123, 20.36], [-30.858, 14.512, 20.36], [-36.223, 11.734, 20.36], [-41.066, 14.049, 20.36], [-38.384, 15.439, 20.36], [-43.228, 17.754, 20.36], [-48.593, 14.976, 20.36], [-45.91, 16.365, 20.36], [-50.754, 18.68, 20.36], [-28.436, 13.355, 20.361], [-26.274, 9.65, 20.361], [-33.28, 15.67, 20.361], [-31.118, 11.966, 20.361], [-35.962, 14.281, 20.361], [-40.806, 16.596, 20.361], [-38.644, 12.892, 20.361], [-43.488, 15.207, 20.361], [-48.332, 17.523, 20.361], [-46.171, 13.818, 20.361], [-51.015, 16.133, 20.361], [-29.777, 12.66, 22.466], [-27.095, 14.049, 22.466], [-34.621, 14.976, 22.466], [-32.459, 11.271, 22.466], [-37.303, 13.586, 22.466], [-42.147, 15.902, 22.466], [-39.986, 12.197, 22.466], [-44.83, 14.512, 22.466], [-49.674, 16.828, 22.466], [-46.991, 18.217, 22.466], [-52.356, 15.439, 22.466], [-27.355, 11.502, 22.466], [-52.096, 17.986, 22.466], [-32.199, 13.818, 22.466], [-29.517, 15.207, 22.466], [-34.881, 12.429, 22.466], [-39.725, 14.744, 22.466], [-37.043, 16.133, 22.466], [-42.408, 13.355, 22.466], [-47.252, 15.67, 22.466], [-44.569, 17.06, 22.466], [-49.934, 14.281, 22.466]]}, "run_times": ["search of a film's placings with PET-MAD (248 atoms): 251 s on 16 vCPUs (AMD EPYC).", "r²SCAN+rVV10 relaxation of a slab, 5 runs (88 to 248 atoms): 92 to 1,033 s each on 16 vCPUs (AMD EPYC).", "r²SCAN+rVV10 levels of a slab (248 atoms): 167 s on 16 vCPUs (AMD EPYC)."]}